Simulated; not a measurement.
{"material": "amorphous SiO₂/largely crystalline HfO₂ with an oxide layer of 75% Na and 25% Ga", "family": "dipole layers between amorphous silica and largely crystalline hafnia", "design": {"dopant": "Ga", "codopant": "Na", "share": 75}, "added_cations_1e14_per_cm2": {"Ga": 1.81, "Na": 5.44}, "method": "Learned potentials made this structure. NEP89 quenched the two films, and PET-MAD relaxed them, and then, with every mass set to 25 u, melted the middle of the stack at 5000 K, held it at 3200 K for 4.5 ps, cooled it to 1400 K in 9 ps and then to 100 K, and relaxed it. r²SCAN at 500 eV (PAW, Γ point, dipole correction) then relaxed it for up to 12 steps, towards 0.12 eV/Å. Atoms tagged 0 stayed where the potentials put them, and those tagged 2 moved as one body. The undoped stacks' and crystalline oxides' values were calculated beforehand in the DFT code, with the same PAW files. A threshold shift is the vacuum step of a blank, which is the same stack with a layer of HfO₂, less this stack's.", "check_against_measurements": "This method missed its check: for six elements, differences between mean shifts were 0.32 V off, where 0.25 was allowed and predicting no change gives 0.44. That supports a large change's direction, and not its size. The other quantities are unchecked. No measured shift was compared for Ga. No measured shift was compared for Na.", "limits": "There is no silicon channel, gate metal or fixed charge, and the layer was put at the interface by hand. The potentials have no explicit long-range electrostatics. PET-MAD's energies favour large dipoles more than r²SCAN's do, so it probably exaggerates differences between layers. The slab's free faces can set its gap. The melt's height is fixed by an assumed volume for each oxide, which the added thickness mostly repeats.", "note": "This is one small glass. Its step scatters from glass to glass by 0.6 to 1.2 V, depending on the layer, so only the mean of many is a prediction. A state's shares are as the DFT code divides it among the atoms, and another division would give other shares.", "zero_of_the_shifts": "The blank only adds HfO₂ to HfO₂, which should shift nothing, yet its vacuum step lies 0.26 ± 0.05 V from that of the stack with no layer, for an unknown cause. So the zero of these shifts is unsure by about that much, and those from the blank were mostly more negative than the measured ones.", "threshold_shift_of_all_cells_V": {"mean": -1.174, "standard_error": 0.081, "cells": 125, "mean_from_the_stack_with_no_layer": -0.91}, "r2SCAN": {"vacuum_step_hafnia_less_silica_eV": -0.555, "slab_gap_eV": 4.215, "highest_filled_state_shares": {"Si": 0.0, "O": 0.94, "Hf": 0.05, "Na": 0.01, "Ga": 0.0}, "lowest_empty_state_shares": {"Si": 0.1, "O": 0.57, "Hf": 0.13, "Na": 0.17, "Ga": 0.03}, "threshold_shift_V": -0.954, "largest_force_left_eV_per_angstrom": 1.625, "dopants": {"Ga": {"effective_coordination_number": 4.24, "oxygen_bond_angstrom": 1.889, "share_of_its_oxygens_on_Si": 0.11, "share_of_its_oxygens_on_Hf": 0.89}, "Na": {"effective_coordination_number": 4.35, "oxygen_bond_angstrom": 2.373, "share_of_its_oxygens_on_Si": 0.58, "share_of_its_oxygens_on_Hf": 0.58}}, "Si_O_Si_bridges": 44, "oxygens_on_one_Si": 8, "O_O_bonds": 0}, "structure_from_the_learned_potentials": {"cell_angstrom": [10.5, 10.5, 29.0], "elements": "Si O O O O O O Si O Si O O Si O Si Si O O O O O O O Si O Si Si Si O Si O O Si O Si O O O Si Si O O O O O O Si Si O O O O O O Si Si O O O O O Si Si O O O O Si O Si O Si O Hf Hf O Hf Hf Hf O O Hf Hf O O Hf Hf O Hf O O O O O O O Hf O Hf Hf O O O Hf O O O O O O Hf O O Hf O O O Hf O O O Hf O O O Hf O Hf O O O O O O O Hf Hf O Hf Hf O O O O Na Na Na Na O O Ga O O Ga O O Na Na", "tags": "00010101010100010110011010101001110000010110100111100011001011001011111012222121222122121121212221111221221122111111122222211221112121211221211111111111111111", "positions_angstrom": [[4.192, 7.309, 6.597], [10.113, 2.678, 7.273], [5.676, 0.878, 5.475], [4.871, 4.422, 12.102], [7.445, 2.252, 6.98], [6.243, 6.827, 12.473], [2.158, 2.069, 6.751], [5.162, 8.1, 12.321], [2.629, 6.923, 6.369], [9.008, 3.773, 13.786], [1.363, 6.406, 8.697], [2.61, 5.519, 10.956], [7.486, 5.762, 8.931], [6.693, 7.176, 8.818], [5.198, 10.013, 6.294], [8.502, 0.32, 10.148], [8.448, 8.192, 6.73], [7.526, 5.321, 10.483], [8.688, 7.188, 11.878], [10.499, 6.681, 6.33], [5.989, 3.708, 5.607], [3.682, 3.201, 10.354], [0.88, 7.71, 10.957], [3.377, 1.341, 7.547], [0.72, 0.467, 13.362], [1.363, 6.176, 7.07], [0.151, 1.331, 12.184], [5.959, 2.256, 6.357], [5.838, 9.502, 12.822], [1.162, 3.162, 7.433], [6.44, 9.789, 7.315], [7.979, 4.805, 12.987], [1.328, 6.236, 10.285], [9.811, 0.398, 11.111], [8.837, 1.728, 7.577], [5.156, 6.067, 6.237], [8.263, 9.516, 9.133], [6.666, 4.734, 7.977], [5.213, 7.354, 9.435], [0.679, 6.049, 14.547], [4.788, 8.552, 5.691], [5.295, 1.654, 12.34], [4.85, 5.78, 9.849], [4.737, 2.256, 7.457], [7.245, 0.431, 11.145], [1.644, 3.34, 8.988], [6.424, 5.077, 6.383], [6.425, 0.482, 12.533], [7.217, 0.78, 13.918], [10.151, 4.818, 14.311], [2.169, 5.473, 14.229], [8.926, 6.031, 8.248], [8.643, 1.626, 9.185], [3.774, 10.405, 6.963], [4.771, 3.061, 13.019], [7.546, 5.997, 11.966], [4.245, 7.67, 8.194], [7.83, 5.786, 5.882], [3.826, 7.976, 13.132], [1.404, 4.589, 6.746], [0.275, 7.191, 13.435], [10.263, 6.942, 11.921], [8.938, 6.659, 6.737], [8.978, 0.225, 6.965], [9.79, 2.677, 12.791], [2.813, 1.052, 9.044], [0.11, 5.497, 11.164], [2.37, 2.312, 9.993], [1.398, 2.002, 11.248], [4.039, 4.743, 10.761], [5.008, 8.311, 10.684], [8.029, 9.513, 7.523], [4.518, 1.307, 15.482], [9.668, 1.568, 23.099], [4.42, 9.401, 21.998], [0.922, 7.962, 23.522], [6.169, 1.566, 23.099], [2.904, 5.808, 16.076], [9.668, 6.817, 23.097], [8.2, 6.937, 19.367], [2.67, 8.284, 21.705], [7.918, 9.404, 22.001], [2.67, 6.814, 23.094], [4.417, 4.448, 19.745], [0.916, 5.521, 23.464], [0.919, 4.15, 21.996], [9.815, 5.754, 19.455], [7.914, 5.524, 23.471], [0.909, 3.115, 17.894], [4.274, 6.939, 19.273], [7.92, 2.716, 23.525], [4.486, 9.655, 19.885], [6.17, 3.036, 21.709], [0.959, 4.372, 19.891], [7.921, 7.965, 23.525], [4.419, 7.962, 23.523], [7.918, 4.154, 21.999], [4.637, 1.704, 19.492], [6.287, 5.947, 19.317], [4.552, 8.587, 18.069], [7.83, 9.656, 19.922], [2.67, 3.034, 21.704], [4.417, 2.713, 23.523], [2.674, 0.555, 19.326], [7.914, 0.274, 23.473], [9.657, 0.315, 21.514], [2.911, 9.788, 17.799], [0.923, 9.771, 19.862], [0.922, 2.712, 23.523], [2.665, 0.31, 21.513], [4.606, 3.245, 18.138], [7.935, 4.426, 19.875], [6.367, 7.442, 17.883], [6.246, 0.546, 19.413], [5.808, 3.417, 14.217], [1.388, 2.765, 15.934], [7.957, 1.695, 19.545], [0.92, 9.4, 21.997], [9.668, 8.288, 21.71], [6.165, 0.313, 21.513], [0.916, 0.271, 23.466], [4.419, 4.151, 21.996], [2.666, 5.56, 21.512], [2.846, 2.276, 17.985], [6.119, 9.905, 17.775], [6.17, 6.814, 23.098], [6.163, 5.563, 21.511], [8.086, 3.206, 18.217], [0.898, 1.659, 19.336], [0.906, 6.942, 19.25], [4.42, 0.271, 23.469], [6.371, 4.618, 17.847], [6.17, 8.287, 21.71], [3.266, 2.884, 13.555], [9.657, 5.564, 21.512], [6.418, 1.926, 15.331], [9.731, 0.388, 19.286], [9.669, 3.038, 21.71], [2.67, 1.565, 23.096], [2.543, 5.867, 19.512], [4.419, 5.52, 23.468], [0.924, 6.653, 16.012], [9.631, 1.936, 17.635], [9.702, 4.507, 17.872], [4.21, 9.494, 14.876], [0.881, 8.506, 17.617], [10.212, 1.294, 15.308], [1.508, 3.952, 12.677], [4.103, 4.097, 16.202], [6.422, 2.183, 17.403], [7.815, 8.562, 18.376], [3.896, 7.444, 16.432], [9.311, 9.5, 17.827], [3.124, 2.566, 15.39], [2.274, 4.937, 17.775], [8.292, 3.082, 15.063], [1.859, 9.053, 12.693], [6.254, 5.28, 15.542]]}, "structure_after_r2SCAN": {"cell_angstrom": [10.5, 10.5, 29.0], "elements": "Si O O O O O O Si O Si O O Si O Si Si O O O O O O O Si O Si Si Si O Si O O Si O Si O O O Si Si O O O O O O Si Si O O O O O O Si Si O O O O O Si Si O O O O Si O Si O Si O Hf Hf O Hf Hf Hf O O Hf Hf O O Hf Hf O Hf O O O O O O O Hf O Hf Hf O O O Hf O O O O O O Hf O O Hf O O O Hf O O O Hf O O O Hf O Hf O O O O O O O Hf Hf O Hf Hf O O O O Na Na Na Na O O Ga O O Ga O O Na Na", "tags": "00010101010100010110011010101001110000010110100111100011001011001011111012222121222122121121212221111221221122111111122222211221112121211221211111111111111111", "positions_angstrom": [[4.192, 7.309, 6.597], [10.113, 2.678, 7.273], [5.676, 0.878, 5.475], [5.152, 4.382, 11.964], [7.445, 2.252, 6.98], [6.448, 6.836, 12.525], [2.158, 2.069, 6.751], [5.284, 8.02, 12.412], [2.629, 6.923, 6.369], [9.309, 3.888, 13.761], [1.363, 6.406, 8.697], [2.759, 5.534, 10.905], [7.486, 5.762, 8.931], [6.693, 7.176, 8.818], [5.198, 10.013, 6.294], [8.597, 0.297, 10.136], [8.448, 8.192, 6.73], [7.605, 5.326, 10.475], [8.819, 7.286, 11.717], [10.499, 6.681, 6.33], [5.989, 3.708, 5.607], [3.767, 3.204, 10.288], [1.057, 7.738, 10.916], [3.377, 1.341, 7.547], [0.879, 0.476, 13.314], [1.363, 6.176, 7.07], [0.285, 1.347, 12.148], [5.959, 2.256, 6.357], [5.792, 9.508, 12.858], [1.162, 3.162, 7.433], [6.44, 9.789, 7.315], [8.294, 4.935, 12.96], [1.458, 6.23, 10.282], [9.944, 0.451, 11.047], [8.837, 1.728, 7.577], [5.156, 6.067, 6.237], [8.263, 9.516, 9.133], [6.666, 4.734, 7.977], [5.213, 7.354, 9.435], [1.045, 6.141, 14.368], [4.788, 8.552, 5.691], [5.57, 1.596, 12.153], [4.934, 5.757, 9.78], [4.737, 2.256, 7.457], [7.406, 0.173, 11.172], [1.644, 3.34, 8.988], [6.424, 5.077, 6.383], [6.596, 0.392, 12.53], [7.488, 0.652, 13.849], [10.491, 4.896, 14.284], [2.461, 5.544, 13.884], [8.926, 6.031, 8.248], [8.643, 1.626, 9.185], [3.774, 10.405, 6.963], [5.188, 3.006, 12.888], [7.741, 6.056, 11.916], [4.245, 7.67, 8.194], [7.83, 5.786, 5.882], [4.021, 7.73, 13.345], [1.404, 4.589, 6.746], [0.369, 7.258, 13.351], [10.39, 7.001, 11.836], [8.938, 6.659, 6.737], [8.978, 0.225, 6.965], [9.975, 2.723, 12.781], [2.813, 1.052, 9.044], [0.213, 5.536, 11.123], [2.433, 2.341, 9.984], [1.533, 2.03, 11.272], [4.172, 4.716, 10.731], [4.988, 8.195, 10.781], [8.029, 9.513, 7.523], [4.993, 1.452, 15.388], [10.489, 2.132, 22.619], [5.241, 9.965, 21.518], [1.742, 8.526, 23.043], [6.99, 2.13, 22.62], [3.554, 6.256, 15.456], [10.489, 7.381, 22.618], [9.047, 7.489, 18.824], [3.491, 8.849, 21.226], [8.739, 9.968, 21.521], [3.49, 7.378, 22.615], [5.205, 5.049, 19.34], [1.737, 6.086, 22.985], [1.74, 4.715, 21.517], [10.615, 6.265, 18.969], [8.735, 6.088, 22.992], [1.628, 3.606, 17.535], [5.111, 7.527, 18.859], [8.741, 3.28, 23.045], [5.342, 10.224, 19.372], [6.99, 3.601, 21.23], [1.776, 4.917, 19.401], [8.741, 8.53, 23.046], [5.239, 8.527, 23.044], [8.738, 4.718, 21.52], [5.297, 2.308, 19.142], [7.098, 6.509, 18.843], [5.322, 9.121, 17.597], [8.588, 10.229, 19.41], [3.49, 3.598, 21.224], [5.238, 3.277, 23.044], [3.444, 1.082, 18.873], [8.735, 0.839, 22.994], [10.478, 0.879, 21.034], [3.636, 10.278, 17.381], [1.7, 10.313, 19.395], [1.742, 3.277, 23.043], [3.485, 0.874, 21.033], [5.259, 3.857, 17.753], [8.722, 4.99, 19.363], [7.166, 8.088, 17.47], [6.958, 1.187, 18.922], [6.355, 3.242, 13.979], [1.913, 3.078, 15.593], [8.699, 2.26, 19.102], [1.74, 9.965, 21.517], [10.489, 8.853, 21.23], [6.985, 0.878, 21.034], [1.737, 0.836, 22.987], [5.24, 4.716, 21.517], [3.486, 6.124, 21.032], [3.593, 2.715, 17.454], [6.915, 10.591, 17.155], [6.99, 7.378, 22.619], [6.984, 6.127, 21.032], [8.793, 3.716, 17.71], [1.692, 2.214, 18.976], [1.709, 7.459, 18.789], [5.24, 0.836, 22.989], [7.054, 5.187, 17.371], [6.991, 8.851, 21.23], [3.692, 2.837, 13.464], [10.478, 6.128, 21.033], [6.89, 1.855, 15.355], [10.504, 0.948, 18.865], [10.49, 3.602, 21.23], [3.49, 2.129, 22.617], [3.372, 6.434, 19.024], [5.24, 6.085, 22.988], [1.518, 6.931, 15.676], [10.391, 2.434, 17.302], [10.467, 4.98, 17.405], [4.227, 9.869, 14.678], [1.683, 8.992, 17.221], [10.663, 1.365, 15.358], [1.737, 3.632, 13.164], [4.738, 4.529, 15.655], [6.974, 2.704, 17.204], [8.644, 9.132, 17.897], [4.453, 7.89, 16.146], [10.122, 10.086, 17.326], [3.703, 2.844, 15.304], [3.191, 5.404, 17.317], [8.639, 3.291, 15.107], [1.976, 8.963, 12.756], [6.756, 5.202, 14.982]]}, "run_times": ["melt and quench of 2 cells with the learned potential PET-MAD, 64 runs (158 atoms): 2,685 to 6,241 s each on 4 vCPUs (AMD EPYC, Intel Xeon).", "r²SCAN relaxation, 125 runs (158 atoms): 138 to 780 s each on 16 vCPUs (AMD EPYC, Intel Xeon).", "HSE06 single point, 4 runs (158 atoms): 514 to 1,085 s each on 16 vCPUs (AMD EPYC, Intel Xeon)."]}